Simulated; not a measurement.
{"material": "amorphous Si₅₅B₃₆Al₉ oxide", "family": "silicate glasses and oxynitrides", "design": {"base": "Si", "second": "B", "second_percent": 36, "third": "Al", "third_percent": 9, "fourth": null, "fourth_percent": 0, "nitrogen": 0}, "nominal_atomic_percent": {"Al": 3.24, "B": 12.97, "O": 63.96, "Si": 19.82}, "method": "One cell of this glass, which learned potentials quenched from the melt and DFT then relaxed. One cell's values scatter about the glass's. Springs kept the hot anions from pairing. So fast a quench leaves more disorder than a real glass has, and the composition may really crystallise or unmix. VASP then calculated the cells in r²SCAN+rVV10 at one k-point, without spin. A cell counts as relaxed if no force is over 0.15 eV/Å. A learned potential proposes how the ions follow a strain or a field, and directions in which it slides are pinned. That can leave one cell's modulus a fifth too high. The moduli are Voigt's averages, an upper bound. Neighbours are counted within 1.32 times the cation's usual distance to its three nearest anions, and their means are over the cations. The mean bond length averages each kind of bond's median. The formation energy is from the elements' crystals and molecules, whose runs had their own cutoff and k-meshes, with no correction. The electrons' responses are plain r²SCAN's. The spectrum is of independent electrons on a finer mesh, with the empty bands raised by HSE06's shift. Tauc's line is fitted where α is 30,000 to 200,000 per cm, and no gap is given where it ends well below the cells' lowest transitions. The index is at 633 nm, from ε∞ in a finite field, with that spectrum's dispersion.", "check_against_measurements": {"summary": "Against measurements on dense films and bulk glasses of oxides and oxynitrides, this method's mean error, and its root-mean-square error in a change, were: density 1% low and 5% (45 cases); Young's modulus 18% low and 21% (29 cases); index 1% high and 3% (34 cases); dielectric constant κ 3% low and 37% (76 cases); Tauc gap 13% low and 23% (31 cases, and 1 with no value). Over amorphous materials of all sorts, they were 1% high and 2% for 50 bond lengths, and 1% high and 13% for 53 coordination numbers. No formation energy or thermal conductivity was compared.", "properties": {"density": {"bar": "met", "least_change_taken_as_resolved": "12%"}, "Young's modulus": {"bar": "missed, with an error in a change of 21% (23% among films), against a bar of 11% and 64% for predicting no change", "least_change_taken_as_resolved": "26%"}, "refractive index": {"bar": "missed, with an error in a change of 4.1% among films, against a bar of 3.5% and 19% for predicting no change", "least_change_taken_as_resolved": "7%"}, "dielectric constant κ": {"bar": "missed, with an error in a change of 37% (45% among films), against a bar of 15% and 90% for predicting no change", "least_change_taken_as_resolved": "57%"}, "Tauc gap": {"bar": "missed, with an error in a change of 23%, against a bar of 9% and 39% for predicting no change", "least_change_taken_as_resolved": "26%"}, "mean bond length": {"bar": "missed, with an error in a change of 2.7% among films, against a bar of 2% and 22% for predicting no change", "least_change_taken_as_resolved": "4%"}, "mean coordination number": {"bar": "missed, with an error in a change of 13% (15% among films), against a bar of 10% and 69% for predicting no change", "least_change_taken_as_resolved": "17%"}}}, "atoms_in_the_cell": {"Al": 4, "B": 12, "O": 62, "Si": 19}, "density_g_per_cm3": 2.211, "youngs_modulus_gpa": 59.462, "mean_coordination": 3.686, "mean_bond_length_angstrom": 1.561, "formation_energy_ev_per_atom": -2.859, "static_dielectric_constant": 4.034, "refractive_index": 1.486, "tauc_gap_ev": 7.771, "bulk_modulus_gpa": 29.389, "shear_modulus_gpa": 25.569, "electronic_dielectric_constant": 2.186, "hse06_gap_between_levels_at_gamma_ev": 6.52, "failures": [], "structure_from_the_learned_potential": {"cubic_cell_side_angstrom": 10.984, "positions_angstrom": {"Al": [[0.912, 2.264, 5.258], [2.186, 2.399, 2.444], [0.94, 5.02, 6.51], [1.532, 8.687, 9.305]], "B": [[7.489, 6.734, 10.182], [4.473, 3.178, 4.239], [4.444, 7.966, 3.553], [1.798, 10.167, 0.809], [2.337, 0.196, 6.741], [0.42, 9.771, 7.044], [2.549, 9.454, 3.033], [8.655, 10.264, 3.566], [2.952, 6.401, 2.553], [4.81, 2.584, 6.63], [2.11, 4.407, 3.811], [9.524, 6.287, 6.211]], "O": [[4.713, 1.255, 10.264], [1.278, 3.927, 2.557], [8.701, 7.538, 2.537], [5.052, 9.255, 6.595], [7.671, 2.64, 2.737], [0.186, 5.196, 0.507], [2.181, 6.532, 1.455], [5.899, 1.953, 7.12], [3.438, 0.089, 7.583], [1.682, 6.579, 6.762], [8.427, 9.589, 4.71], [2.732, 9.611, 1.687], [3.087, 3.316, 9.8], [6.443, 3.531, 9.119], [6.545, 5.773, 10.43], [10.369, 10.296, 6.322], [8.208, 0.764, 5.99], [3.243, 3.327, 3.553], [9.086, 6.803, 5.006], [7.643, 5.235, 3.416], [1.344, 7.11, 9.976], [1.848, 9.899, 10.494], [3.135, 8.371, 8.258], [4.161, 7.041, 2.598], [0.281, 9.144, 8.214], [1.102, 1.454, 3.535], [8.552, 1.087, 0.793], [7.043, 0.9, 9.176], [5.55, 3.816, 3.745], [1.975, 1.376, 6.243], [5.556, 7.865, 4.331], [1.679, 10.002, 6.521], [10.248, 2.372, 5.639], [7.834, 3.639, 0.332], [1.52, 3.968, 7.755], [4.234, 6.83, 6.346], [6.783, 7.263, 6.586], [10.031, 3.078, 1.615], [1.453, 4.01, 5.016], [3.424, 5.647, 8.544], [2.561, 5.695, 3.672], [7.765, 3.289, 5.239], [10.19, 5.413, 2.984], [4.499, 2.367, 5.302], [7.649, 10.414, 2.669], [5.154, 9.911, 9.155], [10.25, 5.176, 6.251], [8.873, 9.414, 0.625], [9.896, 10.858, 3.293], [4.071, 3.445, 7.346], [7.349, 7.6, 9.141], [0.827, 0.028, 1.38], [1.371, 9.817, 3.638], [3.548, 8.971, 3.821], [8.418, 2.654, 7.669], [8.078, 9.413, 7.347], [5.164, 3.632, 0.401], [3.088, 2.029, 1.09], [8.569, 6.838, 0.029], [6.468, 10.509, 0.334], [10.854, 7.755, 1.049], [9.205, 6.961, 7.368]], "Si": [[4.015, 2.568, 10.88], [7.177, 3.743, 3.819], [10.837, 4.442, 1.887], [7.892, 10.618, 1.08], [6.978, 2.259, 8.289], [5.837, 0.148, 9.967], [0.923, 6.655, 0.444], [2.986, 4.069, 8.377], [8.735, 2.301, 6.108], [8.501, 2.594, 1.354], [5.438, 7.82, 5.939], [8.895, 6.258, 3.514], [7.878, 7.83, 7.632], [9.242, 7.898, 1.044], [6.485, 4.171, 10.595], [8.773, 10.252, 6.155], [4.198, 9.681, 7.885], [0.467, 10.979, 2.969], [3.084, 6.813, 7.473]]}}, "structure_relaxed_by_dft": {"cubic_cell_side_angstrom": 10.982, "positions_angstrom": {"Al": [[0.898, 2.265, 5.251], [2.177, 2.39, 2.443], [0.94, 5.017, 6.505], [1.546, 8.679, 9.301]], "B": [[7.486, 6.732, 10.195], [4.472, 3.172, 4.24], [4.459, 7.944, 3.544], [1.8, 10.164, 0.802], [2.333, 0.201, 6.724], [0.414, 9.767, 7.043], [2.547, 9.436, 3.031], [8.643, 10.25, 3.576], [2.967, 6.386, 2.543], [4.809, 2.57, 6.621], [2.105, 4.404, 3.809], [9.529, 6.295, 6.219]], "O": [[4.718, 1.249, 10.271], [1.276, 3.922, 2.557], [8.727, 7.562, 2.54], [5.061, 9.254, 6.589], [7.643, 2.657, 2.741], [0.187, 5.193, 0.503], [2.19, 6.525, 1.449], [5.88, 1.927, 7.142], [3.438, 0.089, 7.567], [1.683, 6.577, 6.751], [8.415, 9.58, 4.727], [2.735, 9.611, 1.685], [3.105, 3.308, 9.771], [6.425, 3.523, 9.126], [6.539, 5.772, 10.439], [10.355, 10.297, 6.334], [8.201, 0.774, 5.983], [3.236, 3.304, 3.559], [9.105, 6.817, 5.008], [7.653, 5.253, 3.413], [1.36, 7.097, 9.959], [1.853, 9.896, 10.482], [3.14, 8.371, 8.245], [4.187, 7.007, 2.596], [0.29, 9.133, 8.214], [1.086, 1.452, 3.535], [8.539, 1.091, 0.812], [7.051, 0.895, 9.184], [5.535, 3.854, 3.772], [1.967, 1.38, 6.229], [5.578, 7.869, 4.324], [1.673, 10.0, 6.508], [10.236, 2.383, 5.637], [7.824, 3.638, 0.331], [1.525, 3.97, 7.748], [4.235, 6.837, 6.329], [6.786, 7.26, 6.594], [10.014, 3.088, 1.636], [1.442, 4.007, 5.012], [3.438, 5.65, 8.53], [2.566, 5.686, 3.667], [7.753, 3.306, 5.242], [10.204, 5.43, 2.986], [4.518, 2.34, 5.29], [7.638, 10.404, 2.675], [5.154, 9.908, 9.148], [10.247, 5.175, 6.264], [8.885, 9.424, 0.626], [9.887, 10.842, 3.303], [4.075, 3.464, 7.306], [7.352, 7.599, 9.15], [0.819, 0.02, 1.381], [1.364, 9.807, 3.634], [3.535, 8.927, 3.816], [8.404, 2.658, 7.668], [8.063, 9.422, 7.36], [5.151, 3.629, 0.412], [3.061, 2.029, 1.077], [8.567, 6.841, 0.046], [6.467, 10.495, 0.337], [10.87, 7.758, 1.031], [9.208, 6.972, 7.374]], "Si": [[4.007, 2.562, 10.875], [7.163, 3.769, 3.821], [10.835, 4.447, 1.889], [7.889, 10.614, 1.086], [6.968, 2.254, 8.296], [5.84, 0.141, 9.969], [0.937, 6.648, 0.433], [3.0, 4.071, 8.355], [8.721, 2.313, 6.105], [8.487, 2.6, 1.364], [5.449, 7.819, 5.93], [8.905, 6.277, 3.515], [7.876, 7.836, 7.644], [9.258, 7.907, 1.04], [6.47, 4.17, 10.601], [8.758, 10.257, 6.164], [4.203, 9.682, 7.876], [0.455, 10.971, 2.971], [3.088, 6.815, 7.459]]}}, "run_times": ["melt and quench on the learned potential PET-MAD-S 1.6 (with VASP's single points, to correct its pressure), 6 runs (97 to 100 atoms): 3,544 to 7,635 s each on 4 vCPUs (AMD EPYC, Intel Xeon).", "r²SCAN+rVV10 relaxation in VASP, 6 runs (97 to 100 atoms): 315 to 943 s each on 16 vCPUs (AMD EPYC).", "r²SCAN response to a field in VASP, 4 runs (97 to 100 atoms): 749 to 1,608 s each on 16 vCPUs (AMD EPYC, Intel Xeon).", "r²SCAN response to a field in VASP (again, by damped steps, as the Born charges had missed their sum rule), 3 runs (100 atoms): 1,914 to 2,230 s each on 16 vCPUs (AMD EPYC).", "r²SCAN+rVV10 force constants in VASP, 4 runs (97 to 100 atoms): 461 to 818 s each on 16 vCPUs (AMD EPYC, Intel Xeon).", "r²SCAN+rVV10 elastic constants in VASP, 5 runs (97 to 100 atoms): 682 to 1,309 s each on 16 vCPUs (AMD EPYC, Intel Xeon).", "HSE06 levels in VASP, 4 runs (97 to 100 atoms): 123 to 192 s each on 16 vCPUs (AMD EPYC, Intel Xeon).", "r²SCAN optical spectrum in VASP, 4 runs (97 to 100 atoms): 514 to 651 s each on 16 vCPUs (AMD EPYC).", "r²SCAN+rVV10 elastic constants in VASP, with no result: 923 s on 16 vCPUs (AMD EPYC)."]}